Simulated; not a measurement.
{"formula": "Sb2Se3", "space_group": "C2/m", "property": "refractive index and optical absorption", "method": {"name": "r²SCAN+rVV10 by independent particles, moved to HSE06's gap, without excitons, local fields, phonons or spin–orbit coupling", "program": "dft", "known_error": "In our tests on 54 crystals with direct gaps over 1.2 eV, it missed the refractive index measured below the gap by 3% on average, while Abbe numbers were about a quarter too high, and absorption near the edge was often only half the measured."}, "notes": ["Local fields would lower the index and the absorption most for light polarised perpendicular to its layers. In our tests on four layered semiconductors, that index less the one within the layers was 0.2 to 0.6 too high, so a large birefringence may be half the real one, and a small one many times too small or of the wrong sign. If p, d or f levels of Sb form a band edge, spin–orbit coupling mixes them, which can shrink the spread between polarisations.", "Coordinates of k are in the reciprocal axes of the conventional cell.", "The remaining notes are on the crystal's structure and ground state.", "Without spin–orbit coupling, a narrow gap in r²SCAN+rVV10 of a compound of Sb, Te, Hg or Tl can be too wide as well as too narrow."], "caution": "Some of these results are doubtful; see the notes after them.", "values": {"refractive_index_at_long_wavelengths": 4.26, "electronic_permittivity": 18.1, "refractive_index_at_589_nm": 5.17, "refractive_index_at_589_nm_by_polarisation": {"at 16° from a": 4.21, "at 22° from c": 5.27, "along b": 5.9}, "birefringence_at_long_wavelengths": 0.385, "birefringence_at_589_nm": 1.695, "abbe_number": null, "onset_of_direct_absorption_at_1_per_μm_eV": 1.03, "onset_above_band_gap_eV": 0.2, "onset_of_direct_absorption_at_10_per_μm_eV": 1.46, "direct_absorption_at_589_nm_per_μm": 39, "efficiency_of_an_ideal_solar_cell_0.5_μm_thick_by_direct_absorption_percent": 23.7}, "measured": ["Measured on Sb2Se3 (Sb2S3 type, Pnma): electronic permittivity 13.7 (single crystal, in the basal plane, 300 K, infrared reflectivity).", "Measured on Sb2Se3 (Pnma): electronic permittivity 13.7 (in the basal plane).", "Measured on Sb2Se3 (Pnma): refractive index 4.05 (at 1550 nm, crystalline state, ellipsometry).", "Measured on Sb2Se3 (Pnma): refractive index 4.939 (at 800 nm, crystalline state, ellipsometry).", "Measured on Sb2Se3 (amorphous): refractive index 3.66 (at 800 nm, ellipsometry).", "Measured on Sb2Se3 (amorphous): refractive index 3.285 (at 1550 nm, ellipsometry).", "Measured on Sb2Se3 (Pnma): refractive index 5.132 (at 633 nm, crystalline state, ellipsometry)."], "structure": {"cell": {"a": 14.096, "b": 4, "c": 9.913, "beta": 96.68}, "sites": [["Sb", "4i", 0.1142, 0, 0.4524], ["Sb", "4i", 0.3044, 0, 0.8632], ["Se", "4i", 0.1245, 0, 0.9616], ["Se", "4i", 0.2761, 0, 0.3452], ["Se", "4i", 0.4689, 0, 0.7088]], "relaxed_in": "r²SCAN+rVV10", "starting_structure": "a guess, made by putting other elements into another crystal's structure, and relaxing or resizing it with learned potentials"}, "ground_state": {"method": "r²SCAN+rVV10", "program": "dft", "energy_above_hull_meV_per_atom": 16, "magnetic_order": "none"}, "notes_on_the_results": {"notes": ["Every transition is moved up by 0.24 eV, which makes the least direct gap 0.95 eV, as in HSE06. The band gap in HSE06 is 0.83 eV, and without phonons nothing is absorbed between the two.", "The transition across r²SCAN+rVV10's least direct gap, at a point near k = (0.36, 0, −0.44), is allowed: its Kane energy 2|p|²/m is 1.22 eV, as a mean over polarisations.", "Some polarisation reaches 1 per μm at 0.97 eV, and at 1.19 eV all of them do, a spread of 0.22 eV. The first polarisation lies at 38° from c and the last along b, 90° apart.", "Up to 8 eV, the mean ε₂, smoothed, has a peak of 27 at 2.8 eV.", "Light of 589 nm lies above the direct gap, so the index there is the real part of a complex one, which we haven't tested and which can change fast with the wavelength. The mean index doesn't rise from 656 nm to 486, where it is 5.39 and 4.80, so it has no Abbe number.", "Sunlight (AM1.5G) offers 52.8 mA/cm² above the band gap of 0.83 eV, of which a film 500 nm thick on a mirror, with no reflection at its front, absorbs 47.4 by direct transitions. With only the radiative loss of a perfect absorber with that gap, a film's efficiency would be 23.7%.", "Spin–orbit coupling, which is left out, narrows the least direct gap by 0.08 eV, and may move the onsets by as much.", "The onsets share the error of HSE06's gap. In our tests on 27 semiconductors to which it gave under 1 eV, HSE06 missed the measured gap by 0.2 eV on average.", "The remaining notes are on the crystal's structure and ground state.", "The crystal lies 16 meV per atom above another structure of this formula, a measured one (COD 1537807) in space group Pnma, whose strongest bonds, judged by their lengths, form chains."]}, "run_times": {"this_property": ["HSE06 single point with band energies (10 atoms, 60 k-points, bands at 7 k-points): 35 s on 16 vCPUs (AMD EPYC).", "r²SCAN+rVV10 single point with independent-particle optics, 2 runs (10 atoms, 120 k-points): 75 s (1 k-point for the optics, 16 empty bands) and 9.9 min (50 empty bands) on 4 vCPUs.", "Together these used 54 vCPU-minutes."]}}